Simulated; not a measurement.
{"material": "amorphous SiO₂/largely crystalline HfO₂ with an oxide layer of 75% Nb and 25% Ge", "family": "dipole layers between amorphous silica and largely crystalline hafnia", "design": {"dopant": "Ge", "codopant": "Nb", "share": 75}, "added_cations_1e14_per_cm2": {"Ge": 1.81, "Nb": 5.44}, "method": "Learned potentials made this structure. NEP89 quenched the two films, and PET-MAD relaxed them, and then, with every mass set to 25 u, melted the middle of the stack at 5000 K, held it at 3200 K for 4.5 ps, cooled it to 1400 K in 9 ps and then to 100 K, and relaxed it. r²SCAN at 500 eV (PAW, Γ point, dipole correction) then relaxed it for up to 12 steps, towards 0.12 eV/Å. Atoms tagged 0 stayed where the potentials put them, and those tagged 2 moved as one body. The undoped stacks' and crystalline oxides' values were calculated beforehand in the DFT code, with the same PAW files. A threshold shift is the vacuum step of a blank, which is the same stack with a layer of HfO₂, less this stack's.", "check_against_measurements": "This method missed its check: for six elements, differences between mean shifts were 0.32 V off, where 0.25 was allowed and predicting no change gives 0.44. That supports a large change's direction, and not its size. The other quantities are unchecked. No measured shift was compared for Ge. No measured shift was compared for Nb.", "limits": "There is no silicon channel, gate metal or fixed charge, and the layer was put at the interface by hand. The potentials have no explicit long-range electrostatics. PET-MAD's energies favour large dipoles more than r²SCAN's do, so it probably exaggerates differences between layers. The slab's free faces can set its gap. The melt's height is fixed by an assumed volume for each oxide, which the added thickness mostly repeats.", "note": "This is one small glass. Its step scatters from glass to glass by 0.6 to 1.2 V, depending on the layer, so only the mean of many is a prediction. A state's shares are as the DFT code divides it among the atoms, and another division would give other shares.", "zero_of_the_shifts": "The blank only adds HfO₂ to HfO₂, which should shift nothing, yet its vacuum step lies 0.26 ± 0.05 V from that of the stack with no layer, for an unknown cause. So the zero of these shifts is unsure by about that much, and those from the blank were mostly more negative than the measured ones. This layer's mean shift is negative from the blank and positive from the stack with no layer, so the calculation doesn't show which way it moves a threshold.", "threshold_shift_of_all_cells_V": {"mean": -0.16, "standard_error": 0.061, "cells": 126, "mean_from_the_stack_with_no_layer": 0.1}, "r2SCAN": {"vacuum_step_hafnia_less_silica_eV": -1.76, "slab_gap_eV": 3.627, "highest_filled_state_shares": {"Si": 0.01, "O": 0.95, "Hf": 0.02, "Nb": 0.01, "Ge": 0.0}, "lowest_empty_state_shares": {"Si": 0.01, "O": 0.32, "Hf": 0.04, "Nb": 0.62, "Ge": 0.0}, "threshold_shift_V": 0.519, "largest_force_left_eV_per_angstrom": 0.106, "dopants": {"Ge": {"effective_coordination_number": 4.35, "oxygen_bond_angstrom": 1.785, "share_of_its_oxygens_on_Si": 0.67, "share_of_its_oxygens_on_Hf": 0.33}, "Nb": {"effective_coordination_number": 4.4, "oxygen_bond_angstrom": 1.911, "share_of_its_oxygens_on_Si": 0.15, "share_of_its_oxygens_on_Hf": 0.74}}, "Si_O_Si_bridges": 42, "oxygens_on_one_Si": 12, "O_O_bonds": 0}, "structure_from_the_learned_potentials": {"cell_angstrom": [10.5, 10.5, 30.0], "elements": "Si Si O O O O Si Si O Si Si Si O O Si O O O O O Si Si Si O Si Si O O Si Si O Si O O O O O Si Si O O O O O O O O O O O Si O Si O O O Si O O O Si O O O O O O O O Si Si O O O O O Hf Hf Hf O O O Hf O O O O O Hf O Hf O Hf O O O O Hf O O Hf O Hf Hf Hf O O Hf Hf O Hf O O O O O Hf O O O O O Hf Hf Hf O Hf O Hf O O O O O O Hf O O O O O Hf O Hf O O Nb O O O O O O Ge O Nb O Nb O Ge O Nb O O O O Nb O O Nb O", "tags": "111011101000100000101010100111110001000011100110010010100101111001100101112111111212122221212121122212221112112222121112212121122211112222221121111111111111111111111111111", "positions_angstrom": [[10.365, 9.887, 14.819], [8.14, 1.076, 9.395], [2.222, 5.851, 9.802], [2.651, 1.291, 7.405], [8.808, 2.212, 17.51], [6.531, 8.805, 12.661], [3.243, 7.618, 12.306], [8.625, 1.405, 6.295], [10.463, 9.194, 11.28], [2.862, 2.906, 7.335], [1.826, 6.92, 8.688], [10.411, 3.842, 6.246], [0.709, 1.109, 12.352], [6.499, 3.457, 7.569], [7.624, 4.631, 7.613], [4.256, 3.054, 6.414], [7.015, 5.874, 6.789], [8.949, 10.359, 5.873], [8.748, 7.88, 12.85], [7.37, 8.236, 5.747], [0.278, 0.243, 11.035], [3.783, 0.12, 7.442], [2.271, 4.267, 10.08], [3.461, 9.398, 6.411], [7.41, 7.653, 11.914], [7.291, 8.768, 8.953], [8.755, 1.414, 7.939], [8.344, 0.505, 19.479], [1.713, 1.233, 13.614], [7.487, 3.926, 10.396], [0.238, 4.671, 13.03], [5.475, 5.338, 12.066], [2.096, 7.242, 5.542], [6.136, 8.044, 8.063], [7.091, 1.838, 5.809], [4.913, 4.252, 13.187], [9.135, 4.276, 7.158], [0.604, 6.722, 6.029], [6.324, 7.329, 6.6], [3.176, 3.6, 8.794], [0.475, 8.786, 13.851], [0.766, 0.765, 14.882], [7.365, 2.355, 10.005], [7.843, 4.937, 9.176], [9.776, 2.42, 5.664], [7.478, 7.94, 10.336], [1.574, 8.381, 9.303], [1.421, 3.504, 6.829], [3.222, 7.095, 7.865], [8.721, 4.104, 11.43], [3.409, 7.758, 6.387], [8.639, 8.682, 7.994], [10.195, 4.803, 11.508], [4.869, 7.239, 5.878], [3.276, 8.852, 11.241], [10.0, 7.893, 5.764], [8.78, 8.806, 6.346], [1.647, 0.298, 10.151], [7.026, 10.352, 9.201], [5.994, 4.372, 10.879], [3.301, 3.95, 13.113], [6.799, 6.223, 12.384], [0.682, 3.978, 10.425], [5.224, 0.85, 7.218], [3.758, 9.966, 8.903], [3.017, 4.01, 11.512], [4.285, 6.44, 11.832], [0.204, 5.249, 5.409], [0.657, 6.54, 7.647], [2.588, 9.493, 9.913], [5.748, 2.313, 6.697], [9.429, 0.811, 10.351], [3.237, 5.703, 20.797], [3.172, 4.075, 18.863], [7.86, 2.456, 24.586], [4.827, 0.874, 15.728], [9.155, 7.358, 17.066], [6.462, 5.442, 17.879], [4.829, 0.655, 20.493], [0.139, 3.727, 15.818], [2.882, 5.099, 14.295], [2.61, 5.96, 24.579], [10.264, 7.714, 20.29], [10.302, 2.459, 24.529], [0.513, 3.862, 18.942], [7.862, 5.954, 24.581], [2.603, 9.46, 24.583], [10.255, 7.711, 22.572], [9.006, 7.708, 24.158], [2.958, 9.236, 16.439], [6.42, 9.456, 23.058], [6.202, 2.424, 20.927], [9.007, 0.705, 24.161], [8.77, 6.138, 20.857], [7.533, 4.202, 22.769], [8.163, 5.414, 16.777], [1.429, 7.868, 19.15], [3.754, 0.707, 24.159], [5.006, 0.706, 22.574], [7.535, 0.703, 22.772], [0.815, 5.229, 14.83], [5.006, 7.705, 22.572], [3.754, 7.709, 24.156], [3.756, 4.208, 24.16], [3.146, 8.778, 18.457], [0.378, 9.512, 20.968], [3.353, 9.979, 20.039], [1.17, 5.961, 23.052], [1.98, 5.855, 18.887], [10.203, 6.113, 18.377], [6.42, 5.955, 23.057], [7.534, 7.707, 22.77], [5.006, 4.206, 22.576], [10.257, 0.707, 22.573], [3.204, 1.35, 17.972], [10.303, 5.96, 24.526], [9.581, 4.113, 17.4], [2.124, 5.555, 16.706], [1.027, 2.248, 20.985], [2.284, 7.711, 22.764], [2.285, 0.71, 22.767], [10.202, 9.368, 16.378], [6.419, 2.453, 23.059], [10.059, 0.861, 20.587], [1.167, 9.46, 23.053], [8.978, 2.689, 20.724], [7.384, 2.412, 19.29], [10.298, 9.46, 24.528], [1.17, 2.459, 23.055], [2.609, 2.46, 24.584], [5.177, 9.046, 18.191], [3.898, 3.354, 16.149], [5.757, 9.237, 15.137], [0.76, 5.823, 20.786], [5.045, 9.456, 24.526], [9.007, 4.204, 24.156], [5.051, 2.456, 24.532], [5.052, 5.96, 24.532], [7.855, 9.456, 24.591], [2.285, 4.209, 22.769], [6.319, 9.634, 20.684], [2.005, 2.385, 19.241], [10.256, 4.205, 22.57], [9.372, 0.264, 17.65], [8.218, 4.321, 19.093], [3.624, 6.897, 18.474], [7.427, 8.999, 14.37], [2.447, 2.687, 13.673], [6.135, 3.348, 17.763], [5.816, 1.053, 18.708], [0.509, 0.909, 18.766], [3.611, 2.371, 20.589], [5.158, 5.801, 16.4], [0.058, 7.806, 12.324], [7.577, 9.962, 17.194], [4.297, 4.303, 20.565], [3.725, 8.15, 13.777], [9.648, 4.585, 20.526], [7.205, 7.334, 18.336], [3.657, 5.064, 16.027], [7.89, 7.667, 15.451], [4.741, 1.979, 17.141], [10.351, 6.664, 15.64], [10.065, 6.414, 11.226], [5.747, 5.131, 19.811], [9.262, 8.716, 18.798], [6.856, 9.2, 18.786], [1.728, 7.062, 12.476], [2.993, 0.232, 13.681], [3.916, 9.643, 14.941], [8.806, 10.322, 14.441]]}, "structure_after_r2SCAN": {"cell_angstrom": [10.5, 10.5, 30.0], "elements": "Si Si O O O O Si Si O Si Si Si O O Si O O O O O Si Si Si O Si Si O O Si Si O Si O O O O O Si Si O O O O O O O O O O O Si O Si O O O Si O O O Si O O O O O O O O Si Si O O O O O Hf Hf Hf O O O Hf O O O O O Hf O Hf O Hf O O O O Hf O O Hf O Hf Hf Hf O O Hf Hf O Hf O O O O O Hf O O O O O Hf Hf Hf O Hf O Hf O O O O O O Hf O O O O O Hf O Hf O O Nb O O O O O O Ge O Nb O Nb O Ge O Nb O O O O Nb O O Nb O", "tags": "111011101000100000101010100111110001000011100110010010100101111001100101112111111212122221212121122212221112112222121112212121122211112222221121111111111111111111111111111", "positions_angstrom": [[10.342, 9.788, 14.795], [8.14, 1.065, 9.385], [2.206, 5.841, 9.795], [2.651, 1.291, 7.405], [8.592, 2.099, 17.397], [6.479, 8.76, 12.603], [3.215, 7.542, 12.241], [8.625, 1.405, 6.295], [10.424, 9.15, 11.254], [2.862, 2.906, 7.335], [1.826, 6.92, 8.688], [10.411, 3.842, 6.246], [0.621, 1.058, 12.368], [6.499, 3.457, 7.569], [7.624, 4.631, 7.613], [4.256, 3.054, 6.414], [7.015, 5.874, 6.789], [8.949, 10.359, 5.873], [8.708, 7.842, 12.824], [7.37, 8.236, 5.747], [0.252, 0.198, 11.031], [3.783, 0.12, 7.442], [2.241, 4.252, 10.049], [3.461, 9.398, 6.411], [7.381, 7.606, 11.884], [7.291, 8.768, 8.953], [8.755, 1.414, 7.939], [8.112, 0.365, 19.343], [1.674, 1.148, 13.588], [7.473, 3.905, 10.375], [0.25, 4.582, 12.958], [5.442, 5.281, 12.032], [2.096, 7.242, 5.542], [6.136, 8.044, 8.063], [7.091, 1.838, 5.809], [4.862, 4.196, 13.148], [9.135, 4.276, 7.158], [0.604, 6.722, 6.029], [6.324, 7.329, 6.6], [3.176, 3.6, 8.794], [0.447, 8.688, 13.828], [0.771, 0.65, 14.881], [7.356, 2.338, 9.981], [7.843, 4.937, 9.176], [9.776, 2.42, 5.664], [7.484, 7.916, 10.315], [1.57, 8.383, 9.291], [1.421, 3.504, 6.829], [3.222, 7.095, 7.865], [8.698, 4.061, 11.419], [3.409, 7.758, 6.387], [8.639, 8.682, 7.994], [10.173, 4.756, 11.458], [4.869, 7.239, 5.878], [3.3, 8.797, 11.208], [10.0, 7.893, 5.764], [8.78, 8.806, 6.346], [1.65, 0.271, 10.197], [7.026, 10.352, 9.201], [5.973, 4.316, 10.854], [3.25, 3.881, 13.07], [6.76, 6.178, 12.347], [0.646, 3.956, 10.349], [5.224, 0.85, 7.218], [3.758, 9.966, 8.903], [2.958, 3.948, 11.48], [4.247, 6.361, 11.767], [0.204, 5.249, 5.409], [0.657, 6.54, 7.647], [2.595, 9.479, 9.914], [5.748, 2.313, 6.697], [9.424, 0.788, 10.335], [3.038, 5.488, 20.699], [2.983, 3.895, 18.749], [7.574, 2.298, 24.48], [4.618, 0.814, 15.64], [8.992, 7.224, 16.968], [6.308, 5.325, 17.803], [4.605, 0.491, 20.375], [-0.018, 3.6, 15.731], [2.801, 5.048, 14.217], [2.324, 5.803, 24.473], [10.073, 7.568, 20.171], [10.015, 2.301, 24.422], [0.302, 3.718, 18.836], [7.576, 5.797, 24.474], [2.317, 9.302, 24.477], [9.969, 7.554, 22.466], [8.72, 7.55, 24.052], [2.843, 9.088, 16.335], [6.133, 9.298, 22.952], [5.931, 2.311, 20.807], [8.721, 0.547, 24.054], [8.566, 5.972, 20.753], [7.246, 4.045, 22.663], [7.99, 5.303, 16.678], [1.264, 7.708, 19.071], [3.467, 0.549, 24.052], [4.719, 0.548, 22.468], [7.248, 0.546, 22.666], [0.722, 5.106, 14.795], [4.72, 7.547, 22.465], [3.467, 7.551, 24.049], [3.47, 4.05, 24.054], [2.972, 8.607, 18.335], [0.155, 9.365, 20.866], [3.115, 9.858, 19.886], [0.884, 5.803, 22.946], [1.82, 5.698, 18.829], [10.012, 5.984, 18.31], [6.134, 5.797, 22.951], [7.247, 7.55, 22.664], [4.719, 4.049, 22.469], [9.971, 0.549, 22.466], [2.948, 1.245, 17.819], [10.016, 5.802, 24.419], [9.391, 3.983, 17.284], [1.982, 5.439, 16.624], [0.765, 2.099, 20.879], [1.997, 7.554, 22.658], [1.999, 0.553, 22.661], [10.115, 9.241, 16.338], [6.133, 2.295, 22.952], [9.818, 0.704, 20.474], [0.881, 9.303, 22.947], [8.725, 2.535, 20.596], [7.155, 2.281, 19.17], [10.011, 9.303, 24.422], [0.884, 2.302, 22.949], [2.322, 2.302, 24.478], [5.008, 8.907, 18.138], [3.755, 3.308, 16.041], [5.689, 9.275, 15.031], [0.554, 5.666, 20.699], [4.758, 9.298, 24.42], [8.721, 4.047, 24.05], [4.764, 2.298, 24.426], [4.766, 5.802, 24.425], [7.569, 9.299, 24.485], [1.998, 4.052, 22.663], [6.105, 9.506, 20.593], [1.778, 2.222, 19.14], [9.97, 4.048, 22.464], [9.171, 0.156, 17.508], [8.015, 4.193, 18.971], [3.463, 6.729, 18.393], [7.368, 8.97, 14.307], [2.431, 2.594, 13.637], [5.943, 3.243, 17.667], [5.574, 0.947, 18.601], [0.272, 0.773, 18.665], [3.362, 2.189, 20.486], [5.035, 5.749, 16.311], [0.024, 7.753, 12.282], [7.4, 9.81, 17.093], [4.117, 4.098, 20.443], [3.695, 8.021, 13.731], [9.434, 4.429, 20.406], [7.047, 7.198, 18.268], [3.538, 5.02, 15.939], [7.751, 7.599, 15.368], [4.508, 1.903, 17.051], [10.194, 6.51, 15.568], [10.022, 6.364, 11.204], [5.562, 4.986, 19.725], [9.076, 8.588, 18.712], [6.695, 9.063, 18.701], [1.694, 7.023, 12.382], [2.925, 0.111, 13.563], [3.824, 9.537, 14.852], [8.792, 10.266, 14.431]]}, "run_times": ["melt and quench of 2 cells with the learned potential PET-MAD, 64 runs (171 atoms): 3,231 to 6,951 s each on 4 vCPUs (AMD EPYC).", "r²SCAN relaxation, 127 runs (171 atoms): 97 to 907 s each on 16 vCPUs (AMD EPYC, Intel Xeon).", "HSE06 single point, 4 runs (171 atoms): 388 to 1,281 s each on 16 vCPUs (AMD EPYC, Intel Xeon)."]}